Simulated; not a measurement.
{"formula": "K3(S2O7)(HSO4)", "space_group": "P2_1/c", "property": "spin–orbit splittings at the band edges", "method": {"name": "r²SCAN with spin–orbit coupling", "program": "dft", "known_error": "In our tests on 11 semiconductors with no atom heavier than tellurium, r²SCAN's split-off energies were typically 5% under the measured ones (in Carrier and Wei, arXiv:cond-mat/0403409), while its gaps are usually too narrow, and its spin splittings have had only one test against measurement (Sakano et al., arXiv:1205.3005)."}, "notes": ["The bands, and so the gap, were made self-consistent with spin–orbit coupling, with no atom moved.", "The crystal has an inversion, which with time reversal keeps every level twofold, so no band's spins are split.", "The remaining notes are on the crystal's structure and ground state.", "The gap in r²SCAN is typically 20 to 30% too narrow, by our tests."], "values": {"r²SCAN_gap_without_the_coupling_eV": 6.14, "r²SCAN_gap_with_the_coupling_eV": 6.14, "valence_top_at": "Γ", "conduction_bottom_at": "Γ", "valence_spin_splitting_meV": 0, "valence_spin_splitting_coefficient_α_eV_Å": 0, "conduction_spin_splitting_meV": 0, "conduction_spin_splitting_coefficient_α_eV_Å": 0}, "structure": {"cell": {"a": 13.286, "b": 8.186, "c": 9.677, "beta": 96.89}, "sites": [["K", "4e", 0.0608, 0.0782, 0.2684], ["K", "4e", 0.3124, 0.1149, 0.6486], ["K", "4e", 0.3305, 0.6401, 0.7904], ["H", "4e", 0.5052, 0.5896, 0.4006], ["S", "4e", 0.1019, 0.7288, 0.0111], ["S", "4e", 0.2087, 0.0289, 0.947], ["S", "4e", 0.4883, 0.2507, 0.4193], ["O", "4e", 0.0012, 0.6798, 0.9516], ["O", "4e", 0.1089, 0.5933, 0.4318], ["O", "4e", 0.1119, 0.7331, 0.6585], ["O", "4e", 0.1708, 0.1579, 0.8527], ["O", "4e", 0.1827, 0.6264, 0.971], ["O", "4e", 0.2242, 0.075, 0.093], ["O", "4e", 0.2909, 0.5643, 0.4011], ["O", "4e", 0.3922, 0.1699, 0.3759], ["O", "4e", 0.4234, 0.6482, 0.0884], ["O", "4e", 0.4863, 0.2097, 0.0791], ["O", "4e", 0.497, 0.0918, 0.8487]], "relaxed_in": "r²SCAN", "starting_structure": "a measured one from the Crystallography Open Database"}, "ground_state": {"method": "r²SCAN", "program": "dft", "energy_above_hull_meV_per_atom": 1, "magnetic_order": "none"}, "notes_on_the_results": {"notes": ["Without the coupling, neither edge is a threefold level that lies clear of the other bands, so no split-off energy is given."]}, "run_times": {"this_property": ["r²SCAN+SOC single point with band energies (72 atoms, 12 k-points, with a search for the band edges over many further k-points): 76 s on 16 vCPUs (AMD EPYC)."]}}